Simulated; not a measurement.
{"formula": "VNi", "space_group": "Pmma", "property": "magnetic ordering temperature, exchange couplings and magnons", "method": {"name": "r²SCAN linear response, with a classical Monte Carlo", "program": "The DFT code and UppASD 6.0.2"}, "notes": ["The spins are turned slightly, with all the electrons free to relax, and the energy is mapped on E = −Σ J e·e over pairs of unit vectors, so a positive J favours parallel spins.", "The Curie–Weiss temperature is much rougher than an ordering temperature, and can have the wrong sign where couplings compete.", "A coupling's neighbours are the number of such pairs that an atom of its first site has, on average.", "The remaining notes are on the crystal's structure and ground state.", "r²SCAN can give a metal moments that are too large, or that the real one lacks, and can choose the wrong order."], "caution": "Some of these results are doubtful; see the notes after them.", "structure": {"cell": {"a": 4.173, "b": 2.503, "c": 4.512}, "sites": [["V", "2e", 0.25, 0, 0.1786], ["Ni", "2f", 0.25, 0.5, 0.6635]], "relaxed_in": "r²SCAN", "starting_structure": "a calculated one from the Alexandria database"}, "values": {"neel_temperature_K": 243, "mean_field_temperature_K": 500, "curie_weiss_temperature_K": -309, "model_keeps_the_order": true, "magnon_bandwidth_meV": 345, "mean_spins_with_what_they_induce_μB": {"V": 1.14}, "chief_couplings": [{"pair": "V–V", "distance_Å": 2.5, "neighbours": 2, "spins": "opposed", "J_meV": -35.9}, {"pair": "V–V", "distance_Å": 2.64, "neighbours": 2, "spins": "parallel", "J_meV": 26.7}, {"pair": "V–V", "distance_Å": 3.57, "neighbours": 2, "spins": "parallel", "J_meV": -5.5}, {"pair": "V–V", "distance_Å": 3.64, "neighbours": 4, "spins": "opposed", "J_meV": -3.8}, {"pair": "V–V", "distance_Å": 4.17, "neighbours": 2, "spins": "parallel", "J_meV": -2.0}, {"pair": "V–V", "distance_Å": 4.36, "neighbours": 4, "spins": "opposed", "J_meV": -5.0}, {"pair": "V–V", "distance_Å": 5.16, "neighbours": 4, "spins": "opposed", "J_meV": 1.9}, {"pair": "V–V", "distance_Å": 7.51, "neighbours": 2, "spins": "opposed", "J_meV": 2.9}]}, "ground_state": {"method": "r²SCAN", "program": "dft", "energy_above_hull_meV_per_atom": 9, "magnetic_order": "antiferromagnetic"}, "notes_on_the_results": {"notes": ["The state that began with all its spins parallel has moments of quite other sizes, and lies 51 meV per spin above this order in r²SCAN, which is far less than in the model. So its spins don't follow the model, and none of these values can be relied on.", "In this calculation it is a metal.", "All of one atom's couplings add up to: V +129 meV. In such a sum each counts as positive where it favours this order. The model fades them out between 12 and 24 Å, and each sum is of the faded ones, though the chief couplings are given whole. In the model, parallel spins lie 105 meV per spin above this order, with the structure held.", "In the model this order is stable against every small turn, so no spiral, canting or other order lies lower.", "Moments this small change their size as they turn, which the model leaves out, so the temperatures may be wrong by a factor of two or more. Couplings that oppose this order cancel 33% of those that favour it. The Monte Carlo's figure is sensitive to errors in that share.", "The magnons are from linear spin-wave theory without anisotropy, and long waves travel at 81 km/s in the fastest direction. The long waves' speed in the slowest direction couldn't be settled. But the long waves depend too much on distant couplings for that to be given as a value. The higher magnons would be broadened by the electrons' spin flips. The model holds these small moments at a fixed size, so its magnons may be far off.", "The response is on a k-mesh of 1,000 points, with a smearing of 0.1 eV.", "A metal's distant couplings converge slowly. In our test on 142 metals of up to 16 atoms, by the force theorem, a k-mesh 1.5 times as fine, with the couplings faded out by 36 Å, changed the mean-field temperature by a median 1%. It changed those stiffnesses and magnon speeds that we would give as values by a median 3%, and one in ten by over 14%, and it reversed the order's stability against small turns in 9 of the metals.", "The remaining notes are on the crystal's structure and ground state.", "The crystal's relaxation began in space group P2_1/m with 4 atoms in the primitive cell, and ended within 0.03 Å of the higher symmetry of space group Pmma."]}, "run_times": {"this_property": ["r²SCAN single point (8 atoms, 144 k-points, spin-polarised, light settings): 12 s on 4 vCPUs (Intel Xeon).", "r²SCAN single point with exchange couplings (8 atoms, 1,000 k-points, spin-polarised): 16 min on 16 vCPUs (Intel Xeon).", "UppASD, classical Heisenberg Monte Carlo temperature scan with the model's ground state and spin waves (4 spins and 4,896 couplings per cell, supercells of some thousands of spins): 8.2 min on 4 vCPUs (AMD EPYC).", "Together these used 4.9 vCPU-hours."]}}